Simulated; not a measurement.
{"formula": "Cs2LaPuO6", "space_group": "Fm-3m", "property": "effective masses", "method": {"name": "r²SCAN without spin–orbit coupling or phonons, as the bare bands' conductivity masses, averaged over each edge's carriers at 300 K", "program": "The DFT code and BoltzTraP2 26.3.1", "known_error": "We have no test on magnets or on bands as narrow as its electrons', whose masses depend strongly on the functional, and whose real carriers often hop as small polarons."}, "notes": ["The distance to the next band is the least at one k-point, among the states within 0.1 eV of the edge.", "The masses are averaged over magnetic domains.", "The moments are held in their order, which a real crystal may have lost at 300 K. Another order, even of nearly the same energy, can halve or double a heavy mass.", "In reality an actinide's 5f bands are much changed by spin–orbit coupling and by correlation, which are left out, so the figures for any edge that is made of them are only a rough guide.", "The remaining notes are on the crystal's structure and ground state.", "A partly filled 5f shell has several states in r²SCAN, and a calculation can end in one that is up to 0.1 eV per atom above the lowest, with another gap and another ranking of the magnetic orders.", "r²SCAN puts the filled 5f levels of plutonium too high and the empty ones too low, so the real gap may be much wider than r²SCAN's, as it was by 1.5 to 2 eV in our tests of three dioxides.", "With spin–orbit coupling a gap in r²SCAN is usually too narrow, so it needn't be nearer the real one than the gap without.", "r²SCAN can choose the wrong magnetic order, or give one to a crystal that really has none."], "caution": "The crystal's structure or ground state is in some doubt; see the notes after the results.", "structure": {"cell": {"a": 8.936}, "sites": [["Cs", "8c", 0.25, 0.25, 0.25], ["La", "4a", 0, 0, 0], ["Pu", "4b", 0.5, 0.5, 0.5], ["O", "24e", 0.2739, 0, 0]], "relaxed_in": "r²SCAN", "starting_structure": "a calculated one from the Alexandria database"}, "values": {"electron_mass_mₑ": 22, "electron_density_of_states_mass_mₑ": 23, "effective_density_of_conduction_states_at_300_K_per_cm3": 2.8e+21, "distance_to_the_next_conduction_band_of_its_spin_eV": 0.0, "hole_mass_mₑ": 1.7, "hole_density_of_states_mass_mₑ": 3.2, "effective_density_of_valence_states_at_300_K_per_cm3": 1.4e+20, "distance_to_the_next_valence_band_of_its_spin_eV": 0.0}, "ground_state": {"method": "r²SCAN", "program": "dft", "energy_above_hull_meV_per_atom": 0, "magnetic_order": "antiferromagnetic"}, "notes_on_the_results": {"notes": ["Three bands of one spin meet at the valence top, to within 5 meV.", "The magnetic cell is twice as large as the crystal's primitive cell. That folds the bands, so the next band can be the same one, brought from another wavevector.", "The remaining notes are on the crystal's structure and ground state.", "The ground state's moments on plutonium are the spins alone, without the orbital moments that spin–orbit coupling brings. The real moments on plutonium, and their order, may be quite different, or they may vanish."]}, "run_times": {"this_property": ["r²SCAN single point with band energies, 5 runs (20 atoms, 108 k-points, spin-polarised): from 36 s (bands at 28 k-points) to 1.7 min (bands at 320 k-points) on 16 vCPUs, summing to 5.6 min.", "BoltzTraP2, band interpolation and Boltzmann transport (20 atoms, 40 bands, 275 irreducible k-points): 11 s on 4 vCPUs (AMD EPYC).", "Together these used 91 vCPU-minutes."]}}